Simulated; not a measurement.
{"formula": "Rb2TeI6", "space_group": "Fm-3m", "property": "an insulator's optical gap, which is its quasiparticle gap less the exciton's binding", "method": {"name": "G₀W₀ with the Bethe–Salpeter equation, starting from the crystal as relaxed in r²SCAN+rVV10", "program": "dft", "as_run": ["Optical gap by G₀W₀ and the Bethe–Salpeter equation, in the DFT code, from r²SCAN's states on its structure from r²SCAN+rVV10. Spin–orbit coupling, phonons and the ions' screening are left out."], "by_quantity": ["optical gap: G₀W₀ and the Bethe–Salpeter equation, for the lowest exciton, which may be dark or indirect; estimated for the indirect exciton, with the direct one at 2.44 eV"], "in_general": "The lowest singlet exciton's binding energy is taken off G₀W₀'s gap from r²SCAN, which copper can make 1 eV too low. Spin–orbit coupling, phonons and the ions' screening are left out. The result missed 45 measured optical gaps above 3 eV by 0.4 eV on average, against HSE06's 0.8. It was 0.3 eV too high in d⁰ and f⁰ oxides under 5 eV, probably partly because our basis is incomplete, and averaged 0.3 too low above 5 eV. The DFT code calculates the quasiparticle levels and solves the equation. Our own scripts extrapolate both in k-points and basis, subtract the binding from the gap, and use the Wannier–Mott formula for an exciton that is too wide.", "caveats": ["No parameter was fitted to measurement, but r²SCAN is G₀W₀'s usual start here because it came nearest to measured gaps in tests, which may have included this crystal."]}, "notes": ["Optical gap by G₀W₀ and the Bethe–Salpeter equation, in the DFT code, from r²SCAN's states on its structure from r²SCAN+rVV10. Spin–orbit coupling, phonons and the ions' screening are left out."], "values": {"optical_gap_by_G₀W₀_and_the_Bethe–Salpeter_equation_in_eV": "1.9 (estimated for the indirect exciton, with the direct one at 2.44 eV)", "energy_of_the_lowest_direct_exciton_by_G₀W₀_and_the_Bethe–Salpeter_equation_in_eV": 2.44, "excess_of_the_least_direct_gap_over_the_band_gap_by_G₀W₀_before_the_exciton_in_eV": 0.54, "binding_energy_of_the_exciton_that_the_optical_gap_counts_in_eV": 0.25, "band_gap_by_G₀W₀_before_the_exciton_in_eV": 2.15, "is_found_to_have_a_dark_or_weak_lowest_exciton_with_no_bright_line_within_0.4_eV_(counted_as_no_if_its_brightness_isn't_calculated)": false}, "structure": {"cell": {"a": 11.579}, "sites": [["Rb", "8c", 0.25, 0.25, 0.25], ["Te", "4a", 0, 0, 0], ["I", "24e", 0.2535, 0, 0]], "relaxed_in": "r²SCAN+rVV10", "starting_structure": "a calculated one from the Materials Cloud three-dimensional crystals database, as copied in the data set Massive Atomic Diversity"}, "notes_on_the_results": {"notes": ["Band gap by G₀W₀: 2.15 eV, indirect, from W to L. The least direct gap is 2.69 eV, at L. In r²SCAN+rVV10 the valence-band top lies elsewhere, at Γ. G₀W₀ puts the band there 0.26 eV below its own top.", "On r²SCAN's bands, all moved by one shift, the equation binds the lowest singlet exciton by 0.31 eV below the least direct gap, with an electronic permittivity of 4.76 in the random-phase approximation, after numerical corrections to the 0.29 and 0.29 eV that meshes of 128 and 216 k-points give. On G₀W₀'s own levels, by a run on a coarse mesh, that becomes 0.25 eV.", "The lowest singlet (3 states alike) is dark, with an oscillator strength under 0.0001 per nm³. It sets the optical gap all the same, since it can still absorb a little, by itself or with a phonon. The first bright line lies about 22 meV above it.", "Optical gap: 1.90 eV, with a numerical error of about 0.13 eV. That is an estimate of the indirect exciton's energy. Only the direct exciton is calculated, which lies at 2.44 eV, and the indirect one is taken to be bound as strongly. Light makes an indirect exciton only with a phonon, so absorption begins weakly.", "Spin–orbit coupling narrows r²SCAN's gap by 0.23 eV, which isn't included."], "on_the_method": {"caveats": ["Optical gap: 1.90 eV, with a numerical error of about 0.13 eV. That is an estimate of the indirect exciton's energy."], "uncertainty_of_the_calculation": {"optical gap": "0.13 eV"}}}, "run_times": {"this_calculation": ["G₀W₀@r²SCAN quasiparticle energies with their ground state, 4 runs (9 atoms): from 7 s (1 k-point, 949 bands, 100 eV screening cutoff) to 45 s (1 k-point, 1,936 bands, 165 eV screening cutoff) on 4 vCPUs, summing to 93 s.", "G₀W₀@r²SCAN quasiparticle energies with their ground state, 2 runs (9 atoms): 14 s (3×3×3 k-mesh, 949 bands, 100 eV screening cutoff) and 2.3 min (1 k-point, 3,762 bands, 260 eV screening cutoff) on 16 vCPUs.", "r²SCAN+rVV10 single point with band energies (9 atoms, 3×3×3 k-mesh, bands at 4 k-points): 6 s on 4 vCPUs (AMD EPYC).", "r²SCAN single point, 2 runs (9 atoms): 5 s (3×3×3 k-mesh) and 7 s (5×5×5 k-mesh) on 4 vCPUs (AMD EPYC).", "r²SCAN single point with band energies, 5 runs (9 atoms): from 6 s (3×3×3 k-mesh, bands at 16 k-points) to 23 s (5×5×5 k-mesh, bands at 53 k-points) on 4 vCPUs, summing to 55 s.", "r²SCAN DFPT permittivity and Born charges with their ground state (9 atoms, 4×4×4 k-mesh, 6×6×6 k-mesh for the field's response in a reduced basis): 3.1 min on 16 vCPUs (Intel Xeon).", "BSE@r²SCAN singlet and triplet excitons with their ground state and RPA screening, 5 runs (9 atoms): from 68 s (32 k-points, 11 valence and 3 conduction bands, 312 empty bands in the screening, 50 eV screening cutoff) to 11 min (6×6×6 k-mesh, 11 valence and 3 conduction bands, 312 empty bands in the screening, 50 eV screening cutoff) on 16 vCPUs, summing to 21 min.", "BSE@G₀W₀@r²SCAN singlet exciton with its quasiparticle energies and ground state (9 atoms, 32 k-points, 11 valence and 3 conduction bands, 881 empty bands in the screening, 100 eV screening cutoff): 5.4 min on 16 vCPUs (AMD EPYC).", "r²SCAN+SOC single point with band energies (9 atoms, 3×3×3 k-mesh, with a search for the band edges over many further k-points): 17 s on 16 vCPUs (Intel Xeon).", "Together these used 8.7 vCPU-hours."]}}